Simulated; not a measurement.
{"formula": "Ba2Ag2Sn", "space_group": "C2/c", "property": "plasma frequency and Fermi velocity", "method": {"name": "r²SCAN", "program": "The DFT code and BoltzTraP2 26.3.1", "known_error": "In our tests on 28 metals, its plasma frequencies missed the measured ones by 13% in the median and were mostly too high, most of all in the magnets Fe and FeSn, at 1.7 and 2.6 times the measured."}, "notes": ["BoltzTraP2 interpolated the bands from 3701 irreducible k-points. The sums over the Fermi surface are at 300 K, without spin–orbit coupling. The plasma frequency is Drude's, unscreened. All electrons are taken to have one mean free path λ, which isn't calculated. Correlations that make electrons heavier are left out."], "caution": "Some of these results are doubtful; see the notes after them.", "values": {"plasma_frequency_eV": 0.9, "rms_fermi_velocity_1e5_m_per_s": 3.21, "resistivity_times_mean_free_path_1e-16_ohm_m2": 219, "lowest_plasma_frequency_eV": 0.68, "highest_plasma_frequency_eV": 1.17, "resistivity_times_mean_free_path_along_best_axis_1e-16_ohm_m2": 144, "resistivity_times_mean_free_path_along_worst_axis_1e-16_ohm_m2": 337}, "structure": {"cell": {"a": 10.928, "b": 6.345, "c": 9.234, "beta": 104.91}, "sites": [["Ba", "8f", 0.1491, 0.147, 0.1503], ["Ag", "8f", 0.1369, 0.367, 0.4943], ["Sn", "4e", 0, 0.6594, 0.25]], "relaxed_in": "r²SCAN", "starting_structure": "a calculated one from the Alexandria database"}, "ground_state": {"method": "r²SCAN", "program": "dft", "energy_above_hull_meV_per_atom": 25, "magnetic_order": "none"}, "notes_on_the_results": {"notes": ["The plasma frequency is 1.17 eV at 7° from [10−1], 0.75 along b and 0.68 at 2° from [101], with a root mean square of 0.90. On their own k-mesh, these sums have 0.092 states per eV and atom at the Fermi level.", "The resistivity times λ is 144 × 10⁻¹⁶ Ω m² at 5° from [10−1], 268 along b and 337 at 5° from [101], with a harmonic mean of 219.", "In this method it has few carriers, whose number rests on a slight overlap of the bands, so these figures are only rough.", "The remaining notes are on the crystal's structure and ground state.", "The ground state's bands, in r²SCAN, touch or overlap only slightly, and that functional can close a real gap."]}, "run_times": {"this_property": ["r²SCAN single point with band energies, 11 runs (10 atoms, 180 k-points): from 14 s (bands at 73 k-points) to 64 s (bands at 1,234 k-points) on 16 vCPUs (AMD EPYC), summing to 7.2 min.", "BoltzTraP2, band interpolation and Boltzmann transport, 4 runs (10 atoms, 5 bands): from 3 s (73 irreducible k-points) to 11 s (1,418 irreducible k-points) on 4 vCPUs (AMD EPYC), summing to 22 s.", "BoltzTraP2, band interpolation and Boltzmann transport (10 atoms, 5 bands, 3,701 irreducible k-points): 43 s on 32 vCPUs (AMD EPYC).", "Together these used 2.3 vCPU-hours."]}}